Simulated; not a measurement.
{"formula": "CaCu2F8", "space_group": "I422", "property": "Seebeck coefficient against doping and temperature", "of": {"carriers": "holes"}, "method": {"name": "Boltzmann equation at a constant relaxation time, on r²SCAN's bands with spin–orbit coupling", "program": "The DFT code and BoltzTraP2 26.3.1", "known_error": "In our only tests with gaps over 1 eV in r²SCAN, on three oxides and TiCoSb, whose gaps reach 2.2 eV, it fell short of all 14 measured coefficients, typically by a third."}, "notes": ["BoltzTraP2 interpolated the bands from 80 k-points that symmetry leaves distinct, and misses further points near the edges by about 1 meV.", "Each mass is that of one parabolic band with as many holes and the same conductivity or Seebeck coefficient.", "The values without an axis are for grains of all orientations side by side.", "While one sign of carrier conducts, the coefficient depends on how the relaxation time changes with energy, and not on its length. The second set of values has scattering in proportion to the density of states, which in doped crystals missed measurements by more, nearly always falling short, and sometimes had the wrong sign.", "Doping only moves the Fermi level in the static crystal's bands, which is crude at 10²¹ per cm³. Phonon drag and polarons are left out, and whether the crystal can be so doped or so heated isn't calculated.", "The remaining notes are on the crystal's structure and ground state.", "In our tests on oxides and fluorides of Cu or Ag that is beyond divalent, the gap in r²SCAN was typically 45 to 65% narrower than HSE06's, which may itself be too wide."], "caution": "Some of these results are doubtful; see the notes after them.", "values": {"net_doping_per_cm3": [1e+18, 1e+19, 1e+20, 1e+21], "seebeck_coefficient_microvolt_per_K": {"300 K": [801, 603, 405, 209], "600 K": [855, 656, 458, 259], "900 K": [862, 686, 488, 288]}, "seebeck_coefficient_with_scattering_by_density_of_states_microvolt_per_K": {"300 K": [750, 552, 355, 166], "600 K": [821, 622, 424, 226], "900 K": [821, 662, 464, 265]}, "seebeck_coefficient_by_axis_microvolt_per_K": {"a": {"300 K": [804, 605, 407, 211], "600 K": [855, 657, 458, 259], "900 K": [873, 684, 486, 287]}, "c": {"300 K": [767, 569, 371, 177], "600 K": [852, 653, 455, 260], "900 K": [696, 710, 514, 317]}}, "conductivity_over_relaxation_time_1e18_per_ohm_m_s": {"300 K": [0.0034, 0.034, 0.34, 3.2], "600 K": [0.002, 0.02, 0.2, 1.9], "900 K": [0.0013, 0.013, 0.13, 1.2]}, "conductivity_over_relaxation_time_by_axis_1e18_per_ohm_m_s": {"a": {"300 K": [0.0048, 0.048, 0.48, 4.6], "600 K": [0.0029, 0.029, 0.29, 2.8], "900 K": [0.0018, 0.018, 0.18, 1.7]}, "c": {"300 K": [0.00062, 0.0062, 0.061, 0.53], "600 K": [0.00031, 0.0031, 0.031, 0.29], "900 K": [0.00023, 0.002, 0.02, 0.2]}}, "undoped_seebeck_coefficient_microvolt_per_K": {"900 K": -379}, "undoped_seebeck_coefficient_with_scattering_by_density_of_states_microvolt_per_K": {"900 K": -621}, "undoped_seebeck_coefficient_by_axis_microvolt_per_K": {"a": {"900 K": 47}, "c": {"900 K": -979}}, "undoped_conductivity_over_relaxation_time_1e18_per_ohm_m_s": {"900 K": 0.00027}, "undoped_conductivity_over_relaxation_time_by_axis_1e18_per_ohm_m_s": {"a": {"900 K": 0.00024}, "c": {"900 K": 0.00034}}, "undoped_carriers_of_each_sign_per_cm3": {"900 K": 6.8e+16}, "fermi_level_below_the_valence_band_top_eV": {"300 K": [-0.18, -0.12, -0.06, 0.01], "600 K": [-0.42, -0.3, -0.18, -0.06], "900 K": [-0.69, -0.51, -0.33, -0.15]}, "conductivity_mass_in_electron_masses": {"300 K": [8.3, 8.3, 8.4, 8.8], "600 K": [14, 14, 14, 15], "900 K": [22, 22, 22, 23]}, "seebeck_mass_in_electron_masses": {"300 K": [11, 11, 11, 10], "600 K": [8.2, 8.2, 8.2, 7.9], "900 K": [6.9, 6.9, 6.9, 6.7]}, "highest_power_factor_over_relaxation_time_1e10_W_per_m_K2_s": {"300 K": 14, "600 K": 13, "900 K": 10}, "doping_at_that_power_factor_per_cm3": {"300 K": 1e+21, "600 K": 1e+21, "900 K": 1e+21}, "seebeck_coefficient_at_that_power_factor_microvolt_per_K": {"300 K": 209, "600 K": 259, "900 K": 288}, "gap_of_these_bands_eV": 1.74}, "structure": {"cell": {"a": 5.328, "c": 10.213}, "sites": [["Ca", "2a", 0, 0, 0], ["Cu", "4d", 0, 0.5, 0.25], ["F", "16k", 0.1607, 0.327, 0.8698]], "relaxed_in": "r²SCAN", "starting_structure": "a calculated one from the Alexandria database"}, "ground_state": {"method": "r²SCAN", "program": "dft", "energy_above_hull_meV_per_atom": 75, "magnetic_order": "none"}, "notes_on_the_results": {"notes": ["The undoped crystal's own electrons and holes change the coefficient by 10 μV/K or more up to 10¹⁸ per cm³ at 900 K, and the second set's often at heavier doping and lower temperature too. Those values hang on the gap, and on giving electrons and holes the same relaxation time. r²SCAN usually makes a gap too narrow. HSE06 gives these bands a gap of 3.84 eV.", "The holes are so heavy that they may hop rather than move in bands, which the calculation assumes.", "The bands have a gap of 1.74 eV, against a gap of 1.76 eV without spin–orbit coupling.", "Within 0.3 eV of their top, the valence bands have maxima at the zone-boundary point k = (0, 0, 1) (one valley, shared by 2 bands), at a point near k = (0, 0, 0.69) (one valley, in one spin–orbit branch, 0.18 eV lower), at the zone-boundary point k = (0, 0, 1) (one valley, in one spin–orbit branch, 0.22 eV lower), at Γ (one valley, in one spin–orbit branch, 0.23 eV lower) and further off at other points. Here k is in the reciprocal axes of the conventional cell. Valleys with a barrier of under 15 meV between them count as one. Where the coupling parts the spins, a valley that is named for a point may lie beside it.", "The undoped values hang on the gap, and the coefficient above all on the assumption that electrons and holes have the same relaxation time. At 900 K they hold only for a perfect crystal, since a real one's defects can outnumber so few carriers. At 900 K the coefficient can be tens of μV/K off, since the sums count no state over 18 kT from the Fermi level. At 300 and 600 K the gap is too wide for the sums to give them.", "The highest power factor is sought among the dopings of 10¹⁷ to 10²¹ per cm³ that give the coefficient the carriers' own sign, and leave the Fermi level within 0.5 eV of the gap. At 300, 600 and 900 K it is still rising at one of those limits.", "The remaining notes are on the crystal's structure and ground state.", "The crystal's relaxation began in space group I222 with 11 atoms in the primitive cell, and ended within 0.03 Å of the higher symmetry of space group I422."]}, "run_times": {"this_property": ["r²SCAN+SOC single point with band energies, 2 runs (11 atoms, 72 k-points): 18 s (bands at 48 k-points) and 20 s (bands at 72 k-points) on 16 vCPUs (AMD EPYC).", "BoltzTraP2, band interpolation and Boltzmann transport (11 atoms, 30 bands, 80 irreducible k-points): 11 s on 4 vCPUs (AMD EPYC).", "BoltzTraP2, band interpolation and search for valleys (11 atoms, 30 bands, 80 irreducible k-points): 5 s on 4 vCPUs (AMD EPYC).", "Together these used 11 vCPU-minutes."]}}